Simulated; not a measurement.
{"material": "IrGe on ZnO(0001)", "family": "contacts to zinc oxide and gallium oxide", "design": {"semiconductor": "ZnO", "face": "(0001)", "contact": "IrGe"}, "name": "IrGe on ZnO(0001)", "semiconductor": "ZnO", "semiconductor_face": "(0001)", "contact": "IrGe", "contact_structure": "MnP type", "contact_space_group": "Pnma", "spin": "none, so any magnetic order is left out", "terminating_element": null, "segregated_element": null, "method": "Periodic cells of alternating semiconductor and contact, each with two interfaces and its own orientation of the contact, which takes the strain. The learned potential PET-MAD chose each cell's endings and arrangement. Our DFT code then relaxed all but the semiconductor's middle in r²SCAN (PAW, 480 eV). A barrier joins r²SCAN's Fermi level to the bulk's HSE06 band edges through the electrostatic potential in that middle, with spin–orbit coupling in the valence edge. It is the named face's, and the interface energy is the mean of that face's and the opposite one's. The interface energy is against the bulk semiconductor and the strained contact, whose strain energy is the learned potential's, at the chemical potentials given, which are in the middle of any range that is left free, and against the pure element for any added atoms. That with no reservoir has each cell at the potentials that favour it least, of those that the two crystals allow. A relaxation has settled once its forces are under 0.12 eV/Å and the next step promises under 0.03 eV, or once they are under 0.35 eV/Å and two steps have gained under 0.03 eV.", "check_against_measurements": {"summary": "This method failed its comparison with measurements on such contacts. Against published electron barriers of 28 contacts on ZnO and β-Ga₂O₃, it was 0.57 eV off (root mean square), and 0.28 eV too low on average. The difference between two contacts was 0.75 eV off, which is worse than the 0.25 eV of predicting none, as it makes barriers vary with the metal far more than measured ones do. Compounds and interface energies are unchecked. That comparison came before the search was made to favour stoichiometric faces, and a rerun of most of its cases was still worse than predicting none. The calculated gaps of ZnO and β-Ga₂O₃ are only 2.50 and 4.19 eV, against a measured 3.35 (as quoted in Allen's thesis, University of Canterbury, 2008) and 4.88 (as quoted by Mock et al., Physical Review B 96, 245205, 2017), so hole barriers are probably too low. So these values are this method's, and aren't known to be a real contact's.", "properties": {}}, "notes": ["with one cell, the barrier is that of the arrangement found, and another search could give a different one", "on this polar face the barrier is rough, as the potential's slope in the semiconductor's middle is followed in a straight line to the face", "every interface is clean and at 0 K; the search lets the outer 3 to 4 Å of each crystal mix, which for a reactive metal can take up most or all of the contact, as that may be only 11 Å thick", "the search is short and can miss the lowest arrangement, and the barriers have no image lowering or band bending", "the k-mesh is shifted to leave out the zone's centre, so states at a band's very edge aren't sampled; a negative barrier means that the Fermi level lies in the band, and its size is rough", "VASP supplied the band edges' small steps from the k-mesh to the true extrema, and the spin–orbit shift", "in choosing the cells, any more or less O than a stoichiometric face has was priced at whichever end of the semiconductor's range of chemical potentials favours it least", "the search could add or remove outer atoms, so the element that meets the contact needn't be the one that usually ends this face"], "caution": "Some of these results are doubtful; see the notes after them.", "electron_barrier_eV": 0.03, "hole_barrier_eV": 2.47, "hse06_band_gap_eV": 2.5, "interface_energy_J_per_m2": 1.35, "interface_energy_with_no_reservoir_J_per_m2": 1.5, "values_are": "means over the cells", "cells_without_a_result": 0, "barrier_standard_error_eV": 0.27, "barrier_standard_error_is": "from the 0.27 eV by which such a contact's cells usually scatter", "chemical_potentials_against_the_elements_eV": {"Zn": -1.64, "O": -1.64, "Ir": -0.33, "Ge": -0.33}, "cells": [{"contact_face": "(010)", "contact_strains_percent": [3.1, 0.7], "area_angstrom2": 36.3, "formula": "Ge16Ir14O36Zn36", "electron_barrier_eV": 0.03, "hole_barrier_eV": 2.47, "interface_energy_J_per_m2": 1.35, "rough_electron_barrier_at_the_opposite_face_eV": 0.05, "k_mesh": [6, 4, 1], "largest_force_eV_per_angstrom": 0.082, "relaxation_settled": true, "thickest_mixed_layer_angstrom": 0.0, "contact_atoms": 30, "contact_atoms_over_3.6_angstrom_from_the_semiconductors": 24, "structure_from_the_learned_potential": {"lattice_angstrom": [[0.0, 5.61, 0.0], [-6.478, 0.0, 0.0], [0.48, 0.314, 37.685]], "species": ["Ge", "Ge", "Ir", "Ir", "Ir", "Ge", "Ge", "O", "O", "O", "O", "Zn", "Zn", "Zn", "Zn", "O", "O", "O", "O", "Zn", "Zn", "Zn", "Zn", "O", "O", "O", "O", "Zn", "Zn", "Zn", "Zn", "O", "O", "O", "O", "Zn", "Zn", "Zn", "Zn", "O", "O", "O", "O", "Zn", "Zn", "Zn", "Zn", "O", "O", "O", "O", "Zn", "Zn", "Zn", "Zn", "O", "O", "O", "O", "Zn", "Zn", "Zn", "Zn", "O", "O", "O", "O", "Zn", "Zn", "Zn", "Zn", "O", "O", "O", "O", "Zn", "Zn", "Zn", "Zn", "Ge", "Ge", "Ir", "Ir", "Ir", "Ge", "Ge", "Ir", "Ir", "Ge", "Ge", "Ge", "Ge", "Ir", "Ir", "Ir", "Ir", "Ge", "Ge", "Ge", "Ge", "Ir", "Ir"], "cartesian_positions_angstrom": [[-0.382, 4.76, -14.311], [-4.535, 2.112, -14.178], [-2.214, 0.873, -14.236], [-2.669, 3.703, -14.125], [-6.016, 0.778, -12.816], [-3.794, 5.381, -12.689], [-1.296, 2.468, -12.594], [-3.265, 5.584, -10.851], [0.008, 0.057, -10.797], [-1.625, 2.775, -10.779], [-4.864, 2.836, -10.642], [-1.602, 4.716, -10.197], [-3.316, 1.87, -10.137], [-4.928, 4.646, -10.079], [-6.396, 1.88, -10.044], [-1.618, 4.674, -8.231], [-3.221, 1.856, -8.172], [-4.861, 4.693, -8.123], [-0.01, 1.867, -8.099], [-4.841, 2.802, -7.511], [-1.631, 2.819, -7.512], [-3.224, 5.606, -7.51], [-0.02, 5.6, -7.488], [-3.234, 0.0, -5.548], [-4.853, 2.805, -5.543], [-0.006, -0.002, -5.53], [-1.623, 2.812, -5.548], [-4.856, 4.675, -4.901], [-0.001, 1.875, -4.903], [-1.623, 4.673, -4.89], [-3.238, 1.869, -4.898], [-4.858, 4.675, -2.929], [0.0, 1.87, -2.929], [-1.619, 4.675, -2.929], [-3.239, 1.87, -2.929], [-3.239, 0.0, -2.296], [-4.858, 2.805, -2.296], [0.0, 0.0, -2.296], [-1.619, 2.805, -2.296], [-3.239, 0.0, -0.316], [-4.858, 2.805, -0.316], [0.0, 0.0, -0.316], [-1.619, 2.805, -0.316], [-4.858, 4.675, 0.316], [0.0, 1.87, 0.316], [-1.619, 4.675, 0.316], [-3.239, 1.87, 0.316], [-4.858, 4.675, 2.296], [0.0, 1.87, 2.296], [-1.619, 4.675, 2.296], [-3.239, 1.87, 2.296], [-3.239, 0.0, 2.929], [-4.858, 2.805, 2.929], [0.0, 0.0, 2.929], [-1.619, 2.805, 2.929], [-3.238, -0.002, 4.914], [-4.862, 2.81, 4.93], [0.007, 0.004, 4.924], [-1.612, 2.805, 4.921], [-4.854, 4.681, 5.523], [-0.0, 1.867, 5.53], [-1.617, 4.677, 5.502], [-3.236, 1.867, 5.496], [-1.615, 4.682, 7.5], [-3.233, 1.867, 7.494], [-0.001, 1.859, 7.551], [-4.842, 4.69, 7.535], [-4.838, 2.808, 8.056], [-0.006, 5.582, 8.117], [-1.638, 2.823, 8.085], [-3.211, 0.013, 8.125], [-4.861, 2.826, 10.077], [-1.631, 2.806, 10.084], [-3.199, 0.037, 10.126], [-0.0, 5.575, 10.162], [-0.011, 1.868, 10.446], [-4.799, 4.688, 10.636], [-3.221, 1.889, 10.804], [-1.646, 4.636, 10.952], [-3.961, 2.362, 13.096], [-0.198, 5.207, 13.345], [-2.33, 4.139, 13.347], [-5.438, 1.264, 14.657], [-4.957, 4.068, 14.637], [-0.832, 2.87, 14.795], [-3.14, 0.164, 14.891], [-2.249, 3.983, 16.543], [-1.645, 1.179, 16.521], [-4.114, 2.382, 16.535], [-6.324, 5.081, 16.526], [-0.804, 2.948, 18.273], [-3.132, 0.147, 18.246], [-4.938, 4.062, 18.33], [-5.467, 1.251, 18.259], [-2.236, 3.995, 20.017], [-1.704, 1.19, 19.973], [-4.06, 2.291, 20.017], [-6.379, 5.127, 20.023], [-0.822, 2.898, 21.699], [-3.147, 0.15, 21.709], [-4.904, 4.042, 21.724], [-5.481, 1.245, 21.821]]}, "structure_relaxed_in_r2scan": {"lattice_angstrom": [[0.0, 5.61, 0.0], [-6.478, 0.0, 0.0], [0.325, 0.231, 37.516]], "species": ["Ge", "Ge", "Ir", "Ir", "Ir", "Ge", "Ge", "O", "O", "O", "O", "Zn", "Zn", "Zn", "Zn", "O", "O", "O", "O", "Zn", "Zn", "Zn", "Zn", "O", "O", "O", "O", "Zn", "Zn", "Zn", "Zn", "O", "O", "O", "O", "Zn", "Zn", "Zn", "Zn", "O", "O", "O", "O", "Zn", "Zn", "Zn", "Zn", "O", "O", "O", "O", "Zn", "Zn", "Zn", "Zn", "O", "O", "O", "O", "Zn", "Zn", "Zn", "Zn", "O", "O", "O", "O", "Zn", "Zn", "Zn", "Zn", "O", "O", "O", "O", "Zn", "Zn", "Zn", "Zn", "Ge", "Ge", "Ir", "Ir", "Ir", "Ge", "Ge", "Ir", "Ir", "Ge", "Ge", "Ge", "Ge", "Ir", "Ir", "Ir", "Ir", "Ge", "Ge", "Ge", "Ge", "Ir", "Ir"], "cartesian_positions_angstrom": [[-0.372, 4.786, -14.28], [-4.562, 2.169, -14.157], [-2.192, 0.925, -14.223], [-2.681, 3.74, -14.117], [-5.994, 0.801, -12.756], [-3.76, 5.41, -12.697], [-1.283, 2.516, -12.599], [-3.27, 5.57, -10.836], [0.002, 0.043, -10.742], [-1.643, 2.776, -10.764], [-4.889, 2.798, -10.589], [-1.614, 4.704, -10.208], [-3.318, 1.855, -10.153], [-4.926, 4.626, -10.102], [-6.449, 1.874, -10.021], [-1.627, 4.668, -8.217], [-3.227, 1.849, -8.161], [-4.864, 4.689, -8.117], [-0.025, 1.864, -8.065], [-4.846, 2.799, -7.535], [-1.646, 2.819, -7.511], [-3.23, 5.602, -7.518], [-0.023, 5.589, -7.501], [-3.237, -0.004, -5.54], [-4.856, 2.801, -5.543], [-0.008, -0.008, -5.525], [-1.628, 2.809, -5.533], [-4.859, 4.669, -4.913], [-0.002, 1.872, -4.918], [-1.625, 4.673, -4.899], [-3.244, 1.866, -4.909], [-4.858, 4.675, -2.929], [0.0, 1.87, -2.929], [-1.619, 4.675, -2.929], [-3.239, 1.87, -2.929], [-3.239, 0.0, -2.296], [-4.858, 2.805, -2.296], [0.0, 0.0, -2.296], [-1.619, 2.805, -2.296], [-3.239, 0.0, -0.316], [-4.858, 2.805, -0.316], [0.0, 0.0, -0.316], [-1.619, 2.805, -0.316], [-4.858, 4.675, 0.316], [0.0, 1.87, 0.316], [-1.619, 4.675, 0.316], [-3.239, 1.87, 0.316], [-4.858, 4.675, 2.296], [0.0, 1.87, 2.296], [-1.619, 4.675, 2.296], [-3.239, 1.87, 2.296], [-3.239, 0.0, 2.929], [-4.858, 2.805, 2.929], [0.0, 0.0, 2.929], [-1.619, 2.805, 2.929], [-3.176, -0.003, 4.906], [-4.81, 2.804, 4.912], [0.056, 0.004, 4.908], [-1.55, 2.807, 4.915], [-4.801, 4.681, 5.538], [0.06, 1.86, 5.574], [-1.556, 4.679, 5.558], [-3.18, 1.872, 5.523], [-1.485, 4.685, 7.541], [-3.115, 1.884, 7.494], [0.132, 1.838, 7.566], [-4.724, 4.691, 7.512], [-4.716, 2.828, 8.137], [0.145, 5.563, 8.23], [-1.504, 2.805, 8.137], [-3.115, 0.025, 8.172], [-4.661, 2.858, 10.112], [-1.378, 2.798, 10.119], [-3.005, 0.115, 10.124], [0.277, 5.537, 10.254], [0.24, 1.836, 10.555], [-4.457, 4.671, 11.015], [-2.995, 1.955, 10.864], [-1.451, 4.674, 10.881], [-4.207, 2.348, 13.048], [-0.453, 5.205, 13.291], [-2.596, 4.111, 13.124], [-5.712, 1.278, 14.524], [-5.155, 4.094, 14.561], [-1.095, 2.841, 14.63], [-3.336, 0.14, 14.756], [-2.445, 3.958, 16.408], [-1.842, 1.157, 16.402], [-4.291, 2.324, 16.393], [-6.528, 5.044, 16.428], [-0.993, 2.945, 18.136], [-3.313, 0.137, 18.134], [-5.091, 4.041, 18.188], [-5.678, 1.236, 18.108], [-2.421, 3.967, 19.912], [-1.843, 1.163, 19.852], [-4.227, 2.244, 19.862], [-6.536, 5.08, 19.881], [-0.947, 2.885, 21.539], [-3.315, 0.146, 21.554], [-5.039, 3.992, 21.576], [-5.653, 1.181, 21.654]]}}], "notes_on_the_results": {"notes": ["at electron barriers under 0.37 eV the Fermi level is inside r²SCAN's own conduction band, whose electrons may hold the barrier up", "the search could add or remove atoms at the chemical potentials given, as if from a reservoir, and the interface energy includes what that gained; had the two crystals been their only source, with pure elements left over, the same cells would give 1.50 J/m², or less if those elements reacted in turn"]}, "run_times": ["structure search with the learned potential PET-MAD (102 atoms): 500 s on 16 vCPUs (AMD EPYC).", "r²SCAN relaxation in our DFT code (102 atoms): 108 s on 16 vCPUs (AMD EPYC).", "r²SCAN single point in our DFT code (102 atoms): 672 s on 16 vCPUs (Intel Xeon)."]}